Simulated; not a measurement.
{"material": "amorphous Si₅₀La₃₉Zr₁₁ oxynitride with 20% N", "nominal_atomic_percent": {"La": 14.77, "N": 12.43, "O": 49.71, "Si": 18.93, "Zr": 4.17}, "how_its_cells_were_made": "The learned potential PET-MAD-S 1.6 cooled 6 melts of about 100 atoms (starting temperature 4000 to 4300 K) at 87 to 94 K/ps, with its pressure corrected to DFT's, to 45% of their starting temperature, and then to 300 K in a few ps. VASP, in r²SCAN+rVV10 without spin, then relaxed each glass's atoms and volume at 0 K. Springs kept the hot anions from pairing. So fast a quench leaves more disorder than a real glass has, and the composition may really crystallise or unmix.", "cells": 6, "density": {"method": "The volume that VASP's r²SCAN+rVV10 gave after the learned potential's quench.", "known_error": "It was 4% from the measured density (root mean square) in 45 oxide glasses and dense films.", "g_per_cm3": 4.67}, "thermal_conductivity": {"method": "Calculated by the harmonic theory of Allen and Feldman, in r²SCAN+rVV10 without spin, by our plane-wave PAW DFT code. That relaxed each cell's atoms again at its volume, to 0.003 eV/Å, and found its force constants by perturbation theory, at 500 eV and Γ. They were interpolated to 4×4×4 wavevectors, with the long-ranged forces of the Born charges. A mode's diffusivity sums its couplings to the others by the heat flux, and we gave that sum's delta function a Gaussian's standard deviation of 1.2 to 1.3 meV, which is four spacings of the lower half of the modes. The modes have Bose–Einstein statistics, and the structure is frozen at every temperature. Anharmonicity, the long free paths of sound waves, any electrons' heat and a film's interfaces are left out.", "known_error": "It usually reads low, and it failed its check on films. For about 55 bulk oxide glasses at room temperature, it gave a median 0.8 of the measured value, and 0.65 to 1.1 for eight in ten. About a quarter of those were measured as diffusivities, which we multiplied by our own heat capacities. For 19 oxide and nitride films the median was 0.8 too, but that range was 0.5 to 1.6, and it predicted the changes between one laboratory's films no better than assuming none. In–Zn and In–Ga–Zn oxides read 0.45 to 0.75, and no oxide of Hf or Zr could be checked. Other temperatures are nearly unchecked, and the cold values can be much lower still, as Si₃N₄'s was at 100 K.", "numerical_tests": "In tests on three to fourteen oxide cells each, other k-points, a higher cutoff or HSE06 moved the value at 300 K by under 2%. Twice the atoms moved Al₂O₃'s by 2%, and SiO₂'s by −1 ± 8%. VASP's force constants, with our own sum, agreed within 3% in two cells.", "at_300_k_w_per_m_k": 0.652, "its_standard_error_over_the_cells": 0.01, "by_cell_at_300_k_w_per_m_k": {"1": 0.63, "2": 0.638, "3": 0.67, "4": 0.668, "5": 0.702, "6": 0.606}, "thermal_diffusivity_at_300_k_mm2_per_s": 0.318, "by_temperature_w_per_m_k": {"100 K": 0.349, "150 K": 0.467, "200 K": 0.55, "250 K": 0.609, "300 K": 0.652, "400 K": 0.71, "500 K": 0.744, "600 K": 0.766}}, "minimum_thermal_conductivity": {"method": "Cahill and Pohl's formula, for comparison, with the speeds of sound from Voigt's averages of VASP's r²SCAN+rVV10 elastic constants. For those a learned potential proposed how the ions follow a strain.", "known_error": "For about 75 oxides and nitrides, the value at 300 K was a median 1.0 times the measured one, and 0.7 to 1.6 for eight in ten. Such cells' Young's moduli average about a fifth under the measured ones, so the speeds are probably a tenth low.", "longitudinal_and_transverse_speeds_km_per_s": [5.18, 2.76], "at_300_k_w_per_m_k": 0.92, "at_high_temperature_w_per_m_k": 1.0}, "thermodynamics": {"method": "Our harmonic sums over the same r²SCAN+rVV10 modes of our DFT code, at constant volume.", "known_error": "They weren't checked against measurements. They leave out anharmonicity, expansion, the glass transition and the configurational entropy.", "heat_capacity_j_per_g_k": {"100 K": 0.185, "150 K": 0.272, "200 K": 0.341, "250 K": 0.396, "300 K": 0.439, "400 K": 0.5, "500 K": 0.538, "600 K": 0.563}, "vibrational_entropy_at_300_k_j_per_k_and_mole_of_atoms": 18.4, "zero_point_energy_mev_per_atom": 81.6}, "vibrations": {"method": "Our sums over the same harmonic r²SCAN+rVV10 modes and Allen–Feldman diffusivities of our DFT code, with the cells pooled. A participation ratio is 1 where all atoms share a mode's energy equally.", "known_error": "They weren't checked against measurements. In four cells of various glasses, VASP's wavenumbers agreed within about 5 cm⁻¹ (root mean square). So small a cell describes the lowest band poorly, and overstates a localised mode's participation ratio.", "columns": ["per cent of the modes", "their mean diffusivity in mm²/s", "per cent of the conductivity at 300 K", "their mean participation ratio at Γ", "per cent of the infrared intensity at Γ, by the Born charges of every cell"], "by_wavenumber_per_cm": {"0 to 100": [9.5, 0.562, 24.0, 0.17, 1.2], "100 to 200": [16.8, 0.372, 27.2, 0.33, 7.4], "200 to 300": [14.7, 0.288, 17.1, 0.4, 9.3], "300 to 400": [12.5, 0.266, 12.0, 0.37, 8.6], "400 to 500": [11.6, 0.272, 9.9, 0.37, 11.5], "500 to 600": [8.3, 0.238, 5.3, 0.33, 8.1], "600 to 700": [4.2, 0.099, 0.9, 0.16, 4.1], "700 to 800": [3.8, 0.083, 0.5, 0.13, 6.6], "800 to 900": [7.4, 0.127, 1.2, 0.15, 17.8], "900 to 1000": [7.0, 0.196, 1.4, 0.16, 16.3], "1000 to 1100": [3.2, 0.164, 0.4, 0.08, 6.7], "1100 to 1200": [0.9, 0.066, 0.0, 0.03, 2.3], "1200 to 1300": [0.1, 0.041, 0.0, 0.02, 0.2]}}, "dielectric_response": {"method": "Perturbation theory in r²SCAN+rVV10 by our DFT code, on a shifted 2×2×2 mesh, with the ions' part from the harmonic modes at Γ. One soft mode can dominate that part in a cell, so these are medians over every cell.", "known_error": "These weren't themselves checked against measurements. In 356 oxide cells both constants were a median 2% above those of a method in VASP, whose static constant erred by about 25% against measured oxides. That one was 1.6 to 1.8 times too high for five of nine films with much La or Zr, and only 0.4 to 0.6 of the four highest measured constants, those of Nb₂O₅, SrTa₂O₆, LaLuO₃ and a bismuth borate.", "electronic_dielectric_constant": 3.74, "static_dielectric_constant": 16.8, "mean_born_charges_e": {"La": 4.08, "N": -2.51, "O": -2.17, "Si": 3.2, "Zr": 4.49}}, "run_times": ["r²SCAN+rVV10 relaxation, perturbation theory with a field and Allen–Feldman sums in our DFT code, 6 runs (98 to 103 atoms): 497 to 598 s each on 16 vCPUs (AMD EPYC)."]}